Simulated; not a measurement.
{"formula": "CaO", "space_group": "Fm-3m", "property": "relaxed structure and ground state", "method": {"name": "r²SCAN", "program": "dft", "in_general": "The crystal is relaxed with density functional theory in a plane-wave PAW code, using r²SCAN, a meta-GGA functional, with spin. DFT starts from a learned potential's guess (PET-MAD or PET-OMat) where that lies near the starting structure, and from the starting structure too where the guess goes far. A few collinear magnetic orders are tried wherever a moment survives, and the relaxation keeps the starting symmetry unless such an order lowers it. All this is at 0 K, for perfectly ordered crystals, without zero-point energy, spin–orbit coupling, a Hubbard U or long-range dispersion forces."}, "values": {"volume_Å3_per_atom": 13.78, "density_g_per_cm3": 3.38, "formation_energy_eV_per_atom": -3.219, "cohesive_energy_eV_per_atom": 5.68, "band_gap_eV": 4.2, "least_direct_gap_eV": 4.57, "magnetic_order": "none"}, "structure": {"cell": {"a": 4.795}, "sites": [["Ca", "4a", 0, 0, 0], ["O", "4b", 0.5, 0.5, 0.5]], "relaxed_in": "r²SCAN", "starting_structure": "a measured one from the Crystallography Open Database", "before_relaxation": {"space_group": "Fm-3m", "cell": {"a": 4.811}, "sites": [["Ca", "4a", 0, 0, 0], ["O", "4b", 0.5, 0.5, 0.5]]}}, "measured": ["Measured at 300 K: a = 4.811 Å (Fiquet et al., Physics and Chemistry of Minerals, 1999; COD 9006712). The relaxed volume is 1.0% smaller."], "notes_on_the_results": {"notes": ["Relaxed CaO: space group Fm-3m, 2 atoms in the primitive cell, 13.78 Å³ per atom, 3.38 g/cm³", "Neighbours: Ca has 6 O at 2.40 Å [CaO₆ octahedron]. O has 6 Ca at 2.40 Å. The shortest Ca–Ca distance is 3.39 Å.", "Formation energy: −3.219 eV per atom, from fcc Ca (space group Fm-3m) and O₂ molecules.", "Cohesive energy: 5.68 eV per atom, from free atoms. The elements' own are Ca 2.08, O 2.84.", "Magnetism: no moments survive from a start with parallel spins.", "Band gap (r²SCAN): 4.20 eV, indirect, from Γ to X. The least direct gap is 4.57 eV, at X."]}, "run_times": {"this_calculation": ["r²SCAN single point, 2 runs (2 atoms): 1 s (11×11×11 k-mesh) and 2 s (7×7×7 k-mesh, spin-polarised) on 4 vCPUs (Intel Xeon).", "r²SCAN relaxation (2 atoms, 7×7×7 k-mesh, 4 steps): 6 s on 4 vCPUs (Intel Xeon).", "r²SCAN single point with band energies, 2 runs (2 atoms, 7×7×7 k-mesh): 1 s (bands at 73 k-points) and 1 s (bands at 5 k-points) on 4 vCPUs (Intel Xeon).", "Together these used 44 vCPU-seconds."]}}